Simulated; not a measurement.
{"formula": "YN", "space_group": "Fm-3m", "property": "point defect", "of": {"defect": "Hf on Y's site"}, "method": {"name": "HSE06 supercell at one k-point, with the atoms held where r²SCAN left them after a search in PBEsol, and corrected for its size", "program": "VASP 6.6.1, with our DFT code for the band gap and the permittivities, and pydefect 0.10.1 for the correction", "known_error": "Twenty donors' levels were 0.13 eV from measured ones on average, but the eight deeper than 0.1 eV were 0.3 off and the worst 1.2."}, "notes": ["Charges from +1 to −1 were calculated, in a supercell of 54 atoms whose images lie 10.4 Å apart. There, at one mean-value k-point, away from Γ, VASP relaxed seven defect structures with PBEsol, and then, with r²SCAN, the best at each charge that the defect held. A relaxation stops, often at its first step in the second functional, once it is predicted to gain under 4 meV more in the first or 8 meV in the second, and that gain is counted. One that runs out of steps may have up to 50 meV left. The size correction (after Kumagai and Oba) uses a static permittivity of 79.", "Only the nearest neighbours are listed, so longer bonds may be left out.", "A shallow level's depth isn't the hybrid's own, since the model takes its mass and permittivity from the study in r²SCAN."], "caution": "Some of these results are doubtful; see the notes after them.", "values": {"host_band_gap_eV": 1.1, "stable_charges": [1, 0], "further_charges_may_be_stable": true, "transition_levels": [{"charges": "+1/0", "above_valence_band_eV": 1.1, "below_conduction_band_eV": 0.0, "kind": "shallow donor"}]}, "structure": {"cell": {"a": 4.896}, "sites": [["Y", "4a", 0, 0, 0], ["N", "4b", 0.5, 0.5, 0.5]], "relaxed_in": "r²SCAN", "starting_structure": "a measured one from the Crystallography Open Database"}, "ground_state": {"method": "r²SCAN", "program": "our DFT code", "energy_above_hull_meV_per_atom": 0, "magnetic_order": "none"}, "notes_on_the_results": {"notes": ["VASP then ran HSE06 on two of the defect's structures and on the perfect cell, with the atoms held. Those are the states that were stable in r²SCAN or might become so, and the hybrid hasn't tested any other charge. The valence-band top is the perfect cell's highest level, moved by r²SCAN's step from its k-point to the true top, and the gap of 1.1 eV is HSE06's by our DFT code.", "As the Fermi level rises through the gap, the defect's charge goes from +1 to 0. (+1/0) is shallow: no deeper state of its electron was found, and a hydrogen-like model with a calculated band mass of 0.23 free-electron masses binds it by under 0.01 eV. No negative state was found to be stable in the gap.", "Counting from the valence-band top, the study from r²SCAN's energies, in the same gap, has (+1/0) shallow, under 0.01 eV from the conduction-band bottom by a hydrogen-like model.", "At a charge of +1, it has 6 N at 2.29 to 2.32 Å, where Y had 6 N at 2.45 Å.", "In HSE06 some of the charge is in a band at a charge of 0, so that state is left out.", "Where Hf has a partly filled d or f shell, its levels are less sure, since its structures and spins are r²SCAN's, and a hybrid too can misplace such a shell. At a charge of −1 the extra electrons spread widely from each of the search's usual starting structures that settled in PBEsol, whose conduction band lies too low. So three distorted starting structures were relaxed again at a k-point where that band lies 0.46 eV higher. None gave a settled structure with those electrons localised in the gap. A DX centre isn't ruled out.", "These further numbers aren't settled. A state at a charge of 0 isn't counted, since some of the charge is in a band. If it is counted, then by HSE06's own states, at +1 and 0, (+1/0) lies 0.64 eV inside the conduction band. The energy of so spread an electron depends on the cell. At its one k-point, the perfect crystal's lowest empty level lies 0.89 eV above the conduction-band bottom, and the electron gains up to 0.17 eV by exchange with itself.", "The remaining notes are on the crystal's structure and ground state.", "At its size, the gap in r²SCAN is typically 20 to 40% too narrow, by our tests, and can be under half the real one."]}, "run_times": {"this_property": ["Our DFT code, r²SCAN single point (2 atoms, 7×7×7 k-mesh): 4 s on 4 vCPUs (AMD EPYC).", "Our DFT code, HSE06 single point (2 atoms, 8×8×8 k-mesh): 4 s on 16 vCPUs (AMD EPYC).", "Our DFT code, r²SCAN single point with band energies (2 atoms, 9×9×9 k-mesh, bands at 4 k-points): 7 s on 4 vCPUs (Intel Xeon).", "Our DFT code, r²SCAN DFPT Γ-point phonons, permittivity and Born charges with their ground state (2 atoms, 9×9×9 k-mesh, 15×15×15 k-mesh for the density and further k-points of its own for the field's response): 22 s on 4 vCPUs (Intel Xeon).", "pydefect, finite-size charge corrections, 7 runs: 2 to 3 s each on 4 vCPUs, summing to 16 s.", "Its runs, timed or not, include those on the perfect crystal, and the semilocal search for the defect's structures."]}}